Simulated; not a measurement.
{"defect": "one of the stack's own Si–Si bonds", "passivant": "O", "place": "1.6 Å into the Si₀.₇₅Ge₀.₂₅ from interface 1, strained Si₀.₇₅Ge₀.₂₅(001) under SiO₂", "stack": "SiO₂ on strained Si₀.₇₅Ge₀.₂₅(001)", "series": ["the passivants of one bond (at Si89–Si104, one of the stack's own Si–Si bonds) in a stack of SiO₂ on strained Si₀.₇₅Ge₀.₂₅(001), by the passivant"], "model": "The clean cell has 208 atoms and is 10.9 × 10.9 Å in the plane. It repeats 18 Å of Si₀.₇₅Ge₀.₂₅ and 12 Å of amorphous SiO₂, with no vacuum. In the plane the Si₀.₇₅Ge₀.₂₅ has r²SCAN's lattice constant of Si (a = 5.444 Å). The alloy is ordered, but its atoms that bond to the film's anions are all Si, and so are those that bear H. Its band edges are those of a 16-atom cell of another order, which in r²SCAN lay within 0.06 eV (about 10% of the gap) of the mean of six random 64-atom ones. The film is one small, fully bonded network of about 2.2 g/cm³, which stands in for the glass. The channel's atoms with one, two and three bonds to O number 2, 5 and 2 at interface 1, and 2, 5 and 0 at interface 2. The cell has the bonds of a model of SiO₂ on Si(001). That is one of 48 networks that were annealed by switching bonds under a model of springs, with six H atoms on chosen sorts of site. The learned potential PET-MAD relaxed the lowest, and r²SCAN chose among eight for a low energy, a clean gap, a small field in the channel and a usual density. The cell was aged until 47 anneals and pushes with PET-MAD proposed nothing that r²SCAN put 0.01 eV lower. r²SCAN then relaxed its atoms and its period. A real interface has many local structures, and this is only one. The disorder of so small a cell leaves a built-in field of about 0.5 V/nm in the film, in HSE06, which shifts its levels with depth. The alloy's order has two planes of pure Si and two of half Ge in turn, which a trend with depth will follow. The three planes beside interface 2 have no Ge.", "method": "Plane-wave PAW DFT in our DFT code, with waves that fade out about a cutoff of 510 eV and end at 561, the one k-point (¼, ¼, ¼) and 0.01 eV of Gaussian smearing. The meta-GGA r²SCAN and the screened hybrid HSE06 each relaxed all the atoms, at a fixed lattice. The learned potential PET-MAD, which knows no charge, relaxed 44 starts of the bare defect and 44 with the passivant, and proposed their forms. Rough neutral single points, and then the relaxed states' orbitals, suggested which charges could be stable with the Fermi level between about -1.6 and 2.5 eV on HSE06's scale below. No charge past ±4 was tried, nor past ±2 in a cell that differs from the clean one only by an O atom or an added H. r²SCAN relaxed the likeliest forms, and any that were built by rule, with the charge +2, +1 or 0 when bare and 0 with the passivant. In each charge that the bare defect or the passivated one held, it also relaxed any new form among the lowest two that another learned potential found from those forms and 32 or more distortions. For the bare and the passivated defect that search had two rounds, whose starts and forms are counted together, repeats included. The second had more and other distortions, and handed up to twice as many forms to r²SCAN. HSE06 relaxed the lowest of them, and further starts. Each charge's lowest state was then solved again with a free spin and a search for lower electronic states. A charge counts only if it stays at the defect, and its periodic images are removed by this study's own solution of Komsa and Pasquarello's model for layered dielectrics. The single points are only of the charges that HSE06 holds. So small a cell can't show a shallow level. A layer's band edges are calculated apart, in the same functional on a k-mesh, and lined up by the potential at its inner atoms. They are the bulk material's, and lack a thin layer's confinement, though a monolayer's are those of the lone sheet. A crystal's have r²SCAN's shift from spin–orbit coupling, which nothing else has, and a glass's lie in the tails of its bands. No energy has vibrations or temperature.", "known_errors": "Against 10 measured activation energies of H₂'s reaction with dangling bonds and of the H's loss, with zero-point terms, HSE06 was 0.35 eV off on average (16% of their size). That missed our marks, but beat predicting no change between like cases. The others' mean misses were: HISS 0.36 eV (17%), r²SCAN 0.39 eV (18%). At the Si and Ge of a channel, its barriers counted from H₂ in the gas were on average 0.33 eV too low (21%), and its energies to free an H atom 0.48 eV too high (18%). Some of the measured barriers count from H₂ dissolved in the oxide, which could move that first error by 0.1 eV (6%) either way. Those are all in Si, SiGe, SiC or SiO₂, and no other material's, passivant's or step's energy was checked. r²SCAN's anharmonic X–H stretches were on average 2.6% from 12 measured ones, some of them on free surfaces. That failed our check, as it did no better between like cases than predicting no change. Against 10 measured levels of dangling bonds at Si and SiC under SiO₂, HSE06 was 0.58 eV off on average (28% of the gap). That failed our check, as it did no better between like cases than predicting no change. On Si its +1/0 levels were on average 0.31 eV too low (28%), and its 0/−1 levels 0.13 eV too high (12%). On SiC those of a C adatom over a second-layer C, which may not be the measured centre, were 2.01 eV too high (62%). Against 46 measured levels of main-group defects in bulk crystals, placed in the middle of such stacks' channels, HSE06 gave a value for 43, and was 0.13 eV off on average (7% of the gap). That missed our marks, but beat predicting no change between like cases. Against 24 measured levels of transition metals placed likewise, HSE06 was 0.18 eV off on average (13% of the gap). That passed our check. Against 9 measured levels in insulators, which are less surely assigned, HSE06 gave a value for 7, and was 0.54 eV off on average (8% of the insulator's calculated gap), mostly too low. That missed our marks, but beat predicting no change between like cases. Against 36 measured valence offsets at insulators, HSE06 was 0.73 eV off on average (36% of their size), mostly too low. That missed our marks, but beat predicting no change between like cases. HSE06's isotropic hyperfine couplings were a median of 22% from 9 measured ones. That missed our marks, but beat predicting no change between like cases. A 4×4 k-mesh moved r²SCAN's formation energies of seven defects by up to 0.03 eV (about 1%) in a stack on Si that is 12 Å wide, and a Si vacancy's by 0.18 eV (about 5%) in one of 11 Å. The search for forms had one round unless the method says two, and it can miss a lower one, above all in a glass. After one round, a harder search put some charge over 0.1 eV lower in r²SCAN in 18 of 70 random defects, by 0.55 eV on average (19% of those formation energies) and up to 1.3. After two, a third round did so in 8 of 50 others, by 0.47 eV on average (23% of those formation energies) and up to 1.0. A state with fewer than two unpaired electrons had our DFT code's light search for lower electronic states, and its standard one lowered none of 180 such states. In 139 defects, VASP's r²SCAN levels on the same structures differed by 0.02 eV on average (0.8% of the first layer's HSE06 gap). In 73 cases drawn at random, a wider search from another seed found a passivated form over 0.1 eV lower in r²SCAN for 21, by up to 3.44 eV (74% of its binding energy). In 69 cases, VASP's r²SCAN binding energy on the same structures differed by 0.03 eV on average (0.5%).", "notes": ["Bare: At a level outside the gap of Si₀.₇₅Ge₀.₂₅, one of the two charges would in time give its carrier to those bands. It stays at the defect here, since this thin cell's gap is wider or its own atoms hold it.", "With the passivant: No other charge was run, as no form had an orbital at the defect that could take one in that range. This cell can't show a shallow level."], "conventions": "Edges, levels and orbitals count from each functional's own valence edge of Si₀.₇₅Ge₀.₂₅, where that layer comes nearest to the bare defect. A built-in field makes that edge vary with depth, which moves any energy that changes the charge. A binding energy is what it takes to remove the passivant, and a reaction energy is negative where passivation gives energy off. An energy at an edge or at mid-gap has the Fermi level there in Si₀.₇₅Ge₀.₂₅, and each defect in its lowest held charge. Atoms keep their numbers in the clean stack, added ones follow those, and z runs across the layers. Each near atom is at its periodic image nearest the defect, so a bond may cross the cell's edge. An IAO charge is an atom's charge in our DFT code's intrinsic atomic orbitals.", "band_edges_eV": {"HSE06": {"Si₀.₇₅Ge₀.₂₅": {"valence": 0.0, "conduction": 0.91}, "amorphous SiO₂": {"valence": -3.74, "conduction": 3.73}}, "HISS": {"Si₀.₇₅Ge₀.₂₅": {"valence": 0.0, "conduction": 1.17}, "amorphous SiO₂": {"valence": -4.26, "conduction": 4.28}}, "TASK": {"Si₀.₇₅Ge₀.₂₅": {"valence": 0.0, "conduction": 0.84}, "amorphous SiO₂": {"valence": -3.56, "conduction": 4.93}}, "r²SCAN": {"Si₀.₇₅Ge₀.₂₅": {"valence": 0.0, "conduction": 0.57}, "amorphous SiO₂": {"valence": -3.14, "conduction": 3.22}}, "G₀W₀ from HSE06, in the bulk crystal, on HSE06's scale, with no like correction to the defect's levels": {"known_error": "G₀W₀'s edges aren't shown to be better than the hybrids'. It has no vertex terms or vibrations, its gap of Si is 1.41 eV, or 26% over the 1.12 measured at room temperature, and a start from r²SCAN made seven crystals' gaps 6 to 15% narrower.", "Si₀.₇₅Ge₀.₂₅": {"valence": -0.55, "conduction": 0.63}}}, "binding_energy_eV": {"against a free O atom": {"with both in charge 0": {"HSE06": 7.01, "HISS": 7.16, "r²SCAN": 7.28}, "at the valence edge": {"HSE06": 7.01, "HISS": 7.16, "r²SCAN": 7.28}, "at mid-gap": {"HSE06": 7.01, "HISS": 7.16, "r²SCAN": 7.28}, "at the conduction edge": {"HSE06": 7.01, "HISS": 7.16, "r²SCAN": 7.28}}}, "reaction_energy_at_mid-gap_eV": {"exchanging atoms with O₂ molecules": {"HSE06": -4.29, "HISS": -4.63, "r²SCAN": -4.46}, "from H₂O, giving off H₂": {"HSE06": -1.68, "HISS": -1.87, "r²SCAN": -1.97}}, "effect on the gap of Si₀.₇₅Ge₀.₂₅": {"bare, it is neutral across the gap; with the passivant, it is neutral across the gap": ["HSE06", "HISS", "r²SCAN"]}, "lowest_held_charges_as_the_Fermi_level_rises_through_that_gap": {"bare": {"HSE06": ["0"], "HISS": ["0"], "TASK": ["0"], "r²SCAN": ["0"]}, "passivated": {"HSE06": ["0"], "HISS": ["0"], "r²SCAN": ["0"]}}, "charge_transition_levels_eV": {"bare": {"+2/+1, which are never the lowest together in HSE06": {"HSE06": -0.3, "HISS": -0.19, "TASK": -0.76, "r²SCAN": -0.55}, "+2/0": {"HSE06": -0.71, "HISS": -0.61, "TASK": -1.23, "r²SCAN": -0.93}, "+1/0, which are never the lowest together in HSE06": {"HSE06": -1.12, "HISS": -1.02, "TASK": -1.71, "r²SCAN": -1.32}}, "passivated": "No deep level was found."}, "agreement_of_the_functionals": {"spread_of_the_binding_energy_at_mid-gap": "0.27 eV, or 4% of HSE06's binding energy", "all_give_the_reaction_with_the_elements_one_sign": true, "all_give_one_effect_on_the_gap": true}, "bare_at_mid-gap_in_HSE06": [{"charge": "0", "net_spin_moment_mu_B": 0, "atoms": [{"atom": "Si89", "bonds_angstrom": {"O107": 1.637, "Si83": 2.313, "Si104": 2.333, "Si86": 2.338}, "bond_angles_degrees": [101.9, 103.6, 106.2, 111.6, 112.7, 119.8], "iao_charge": 0.47, "iao_charge_in_the_clean_stack": 0.47}, {"atom": "Si104", "bonds_angstrom": {"O196": 1.64, "O144": 1.649, "Si96": 2.308, "Si89": 2.333}, "bond_angles_degrees": [104.4, 107.1, 107.2, 108.5, 109.8, 119.6], "iao_charge": 1.03, "iao_charge_in_the_clean_stack": 1.03}], "distances_across_the_defect_angstrom": {"Si89–Si104": 2.33}, "largest_move_of_a_host_atom_angstrom": {"within 5 Å": 0.0, "beyond": 0.01}, "included_correction_for_periodic_images_eV": 0.0}], "passivated_in_HSE06": [{"charge": "0", "net_spin_moment_mu_B": 0, "atoms": [{"atom": "O209", "bonds_angstrom": {"Si104": 1.64, "Si89": 1.651}, "bond_angles_degrees": [133.6], "iao_charge": -0.91}, {"atom": "Si89", "bonds_angstrom": {"O107": 1.616, "O209": 1.651, "Si83": 2.304, "Si86": 2.319}, "bond_angles_degrees": [106.7, 108.7, 109.1, 109.5, 110.0, 112.7], "iao_charge": 1.05, "iao_charge_in_the_clean_stack": 0.47}, {"atom": "Si104", "bonds_angstrom": {"O196": 1.631, "O144": 1.637, "O209": 1.64, "Ge103": 2.342}, "bond_angles_degrees": [103.6, 105.7, 105.7, 111.8, 114.0, 115.8], "iao_charge": 1.45, "iao_charge_in_the_clean_stack": 1.03}, {"atom": "Ge95", "bonds_angstrom": {"Si84": 2.368, "Si85": 2.377, "Si98": 2.38, "Si96": 2.417}, "bond_angles_degrees": [95.3, 102.4, 103.1, 107.2, 114.9, 134.3], "iao_charge": -0.23, "iao_charge_in_the_clean_stack": -0.18}, {"atom": "Ge103", "bonds_angstrom": {"Si104": 2.342, "Si105": 2.355, "Si96": 2.382, "Si125": 2.407}, "bond_angles_degrees": [91.1, 108.4, 109.7, 110.9, 114.7, 120.6], "iao_charge": -0.4, "iao_charge_in_the_clean_stack": -0.24}, {"atom": "Si96", "bonds_angstrom": {"Ge103": 2.382, "Si87": 2.399, "Si88": 2.399, "Ge95": 2.417}, "bond_angles_degrees": [99.8, 107.0, 107.6, 108.4, 109.4, 123.7], "iao_charge": 0.08, "iao_charge_in_the_clean_stack": -0.08}], "distances_across_the_defect_angstrom": {"Si89–Si104": 3.03}, "new_bonds_angstrom": {"Si89–O209": 1.65, "Ge95–Si96": 2.42, "Ge103–Si104": 2.34, "Si104–O209": 1.64}, "broken_bonds_angstrom": {"Si89–Si104": 3.03, "Ge95–Ge103": 3.67, "Si96–Si104": 3.37}, "largest_move_of_a_host_atom_angstrom": {"within 5 Å": 1.08, "beyond": 0.41}, "included_correction_for_periodic_images_eV": 0.0, "near_atoms_angstrom": {"O209": [-0.12, -0.34, -0.24], "Si104": [-0.82, -0.34, 1.24], "Si89": [0.94, 0.68, -1.0], "O107": [1.78, 1.5, 0.11], "O144": [-1.44, 1.16, 1.44], "O196": [0.35, -0.77, 2.29], "Si86": [-0.25, 2.19, -2.3], "Si83": [2.46, -0.53, -2.23], "Si101": [-2.5, 2.21, 0.74], "Ge103": [-2.4, -2.05, 1.45], "Si96": [-2.29, -2.51, -0.88], "Si97": [1.83, 2.87, 0.96], "Si87": [-3.03, -0.54, -2.04], "Si131": [1.02, -2.15, 2.86], "O197": [1.54, 2.39, 2.46], "Si88": [-0.31, -3.28, -2.0], "Si78": [-1.65, 0.76, -3.49], "Si94": [-1.47, 3.56, -0.86], "Si75": [1.01, -1.9, -3.46], "O191": [-0.01, -3.42, 2.89], "Si125": [-1.63, -3.68, 3.06], "O174": [-4.13, 0.21, 2.97], "Si105": [-4.47, -1.2, 2.2], "Ge95": [-4.02, -4.19, -1.06], "Si85": [-2.89, 4.93, -2.18], "Si84": [5.19, -3.11, -2.33], "Si98": [5.36, -5.19, 0.49]}}], "higher_forms_with_the_passivant": {"charge 0": {"r²SCAN": [{"eV_higher": 0.27, "net_spin_moment_mu_B": 0, "new_bonds_angstrom": {"Si89–O209": 1.63, "Si104–O209": 1.61}, "broken_bonds_angstrom": {"Si89–Si104": 2.99}}, {"eV_higher": 2.28, "net_spin_moment_mu_B": 0, "new_bonds_angstrom": {"Si89–O209": 1.71, "Si96–O209": 1.74, "Si104–O209": 2.17}, "broken_bonds_angstrom": {"Si89–Si104": 3.11, "Si96–Si104": 3.29}}]}}, "binding_energy_in_a_second_code_eV": {"about": "r²SCAN single points on the same structures, against a free O atom, with both cells in charge 0 and no correction for their images.", "VASP 6.6.1": 7.26, "our DFT code": 7.28}, "run_times": ["r²SCAN relaxation in our DFT code, 16 runs (208 atoms): 37 to 334 s each on 16 vCPUs (AMD EPYC, Intel Xeon).", "search of the defect's forms with the learned potential PET-MAD, 4 runs (208 to 209 atoms): 234 to 334 s each on 16 vCPUs (AMD EPYC).", "r²SCAN single point with a search for lower states in our DFT code, 7 runs (208 atoms): 97 to 326 s each on 16 vCPUs (AMD EPYC, Intel Xeon).", "r²SCAN rough single points on the proposed forms in our DFT code, 6 runs (208 to 209 atoms): 26 to 155 s each on 16 vCPUs (AMD EPYC, AMD EPYC 9755, Intel Xeon).", "relaxations with a learned potential, and not DFT, 8 runs (208 to 209 atoms): 3 to 13 s each on one shared H100.", "HSE06 relaxation in our DFT code, 2 runs (208 atoms): 221 to 522 s each on 16 vCPUs (AMD EPYC, Intel Xeon).", "HSE06 single point with a search for lower states in our DFT code, 2 runs (208 to 209 atoms): 30 to 34 s each on one H100.", "HSE06 relaxation in our DFT code, 3 runs (208 atoms): 15 to 25 s each on one H200.", "HSE06 single point with a search for lower states in our DFT code, 3 runs (208 atoms): 27 to 33 s each on one H200.", "HISS single point with a search for lower states in our DFT code, 4 runs (208 atoms): 42 to 58 s each on one H200.", "TASK single point with a search for lower states in our DFT code, 4 runs (208 atoms): 90 to 202 s each on 16 vCPUs (AMD EPYC, Intel Xeon).", "r²SCAN relaxation in our DFT code, 5 runs (208 to 209 atoms): 11 to 13 s each on one H100.", "r²SCAN single point with a search for lower states in our DFT code (209 atoms): 12 s on one H100.", "HSE06 relaxation in our DFT code (209 atoms): 20 s on one H100.", "HISS single point with a search for lower states in our DFT code (209 atoms): 45 s on one H100."]}